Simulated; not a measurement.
{"formula": "CsYW2O8", "space_group": "P-3m1", "property": "electric field gradients and quadrupole couplings", "method": {"name": "r²SCAN", "program": "dft", "known_error": "In our tests on 74 crystals, 83 quadrupole couplings of various elements lay typically 10% from the measured ones, and within 25% four times in five, though small ones can be far off."}, "notes": ["The gradients are for atoms at rest. Vzz is the tensor's principal value of largest size. A coupling is the size of eQVzz/h, for the isotope's tabulated quadrupole moment Q (Stone, IAEA, INDC(NDS)-0833, 2021). A site's number counts its element's sites in the structure's order.", "Spin–orbit coupling is left out, which can move the gradients at and beside W. In our tests it moved some heavy elements' by next to nothing, and Bi's in Bi₂Se₃ by over half.", "We haven't compared a gradient at W with measurement, so the known error doesn't cover it.", "The remaining notes are on the crystal's structure and ground state.", "In a wide-gap oxide of Ti, V, Nb, Ta, Mo or W, the gap in r²SCAN is typically 0 to 15% below the measured edge of absorption, by our tests."], "values": {"sites": {"Cs": {"Vzz_1e21_V_per_m2": -4.27, "asymmetry": 0.0, "isotope": "133Cs", "quadrupole_coupling_size_MHz": 0.354, "highest_NQR_line_MHz": 0.076}, "Y": {"Vzz_1e21_V_per_m2": -3.07, "asymmetry": 0.0}, "W": {"Vzz_1e21_V_per_m2": 3.62, "asymmetry": 0.0}, "O1": {"Vzz_1e21_V_per_m2": -0.13, "asymmetry": 0.0, "Vzz_axis": "along c (towards a neighbouring W)", "isotope": "17O", "quadrupole_coupling_size_MHz": 0.081, "highest_NQR_line_MHz": 0.024}, "O2": {"Vzz_1e21_V_per_m2": 2.13, "asymmetry": 0.48, "Vzz_axis": "towards a neighbouring W", "isotope": "17O", "quadrupole_coupling_size_MHz": 1.32, "highest_NQR_line_MHz": 0.38}}}, "structure": {"cell": {"a": 6.028, "c": 8.188}, "sites": [["Cs", "1a", 0, 0, 0], ["Y", "1b", 0, 0, 0.5], ["W", "2d", "1/3", "2/3", 0.2641], ["O", "2d", "1/3", "2/3", 0.0518], ["O", "6i", 0.1709, 0.8291, 0.3339]], "relaxed_in": "r²SCAN", "starting_structure": "a calculated one from the Open Quantum Materials Database"}, "ground_state": {"method": "r²SCAN", "program": "dft", "energy_above_hull_meV_per_atom": 16, "magnetic_order": "none"}, "notes_on_the_results": {"notes": ["By Löwdin's projections, O1's p orbital along the axis of Vzz holds 1.56 electrons, and the two across it 1.60 each on average; O2's p orbital along the axis of Vzz holds 1.57 electrons, and the two across it 1.67 each on average. These counts move charge from anions to cations, so they compare only between sites with like neighbours, and to about 0.03 electron. In our tests an imbalance of under 0.2 electron followed the gradient poorly.", "The remaining notes are on the crystal's structure and ground state.", "The crystal lies 16 meV per atom above another structure of this formula, one from the Materials Project in space group C2/c."]}, "run_times": {"this_property": ["r²SCAN single point with electric field gradients (12 atoms, 144 k-points): 8 s on 4 vCPUs (AMD EPYC).", "r²SCAN single point (12 atoms, 144 k-points): 8 s on 4 vCPUs (AMD EPYC).", "Together these used 64 vCPU-seconds."]}}